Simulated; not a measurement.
{"film": "amorphous In–Ga–Zn oxide (In:Ga:Zn = 1:2:1)", "defect": "one H in an oxygen vacancy", "method": "Plane-wave PAW DFT in VASP 6.6.1, with the potentials In_d, Ga_d_GW, Zn, O and H, at 450 eV, in a periodic amorphous cell of about 72 metal atoms, made self-consistent at the one k-point (¼, ¼, ¼). Each run begins with a rough one in PBEsol, which in a charged cell gives a BRMIX warning, as it starts from neutral atoms. Every run is a single point at a structure that r²SCAN relaxed in our DFT code, in a cell that a learned potential had quenched. A defect's structure is a minimum from a search about one site. It needn't be the lowest there, nor its charge the stable one. The cell has one defect for about 100 O, and a uniform background cancels any charge. Its O are matched to the perfect film's by the least movement, which also names any vacant site, and a distance from the defect is from the nearest of that site and its H. r²SCAN and LAK are meta-GGAs, and HSE06 is a screened hybrid. A shift is a core electron's binding energy, as XPS sees it, less its element's mean in the perfect cell. An initial-state shift has no hole, and is that of the depth of r²SCAN's 1s level, for the metals too. A shift with the hole comes from the cost in total energy of taking an electron from one atom's O 1s, In 3d, Ga 2p or Zn 2p shell and out of the cell, while the valence electrons relax, without spin, and the atoms and the other core electrons are held. That cost less the 1s level's depth is set against its mean over eight O, or two atoms of that metal, drawn at random from the perfect cell, and the difference is added to the initial-state shift. A defect's cell is aligned with the perfect one on the levels of the half of the atoms that lie furthest from the defect. The atoms described are any hydroxyl's O, the nearest metal to any H on metal and, where electrons are trapped, the nearby metal or pair of metals whose spheres gain most s electrons in r²SCAN. Beside an H, those must also match the metals that hold the electrons in our DFT code. If that leaves no O or no metal, the most changed one is added, which is that within 4 Å whose 1s level the defect moves most, up or down. In, Ga and Zn count as bonded to O within 2.65, 2.35 and 2.5 Å, and to H within 2.45, 2.2 and 2.25, and H to O within 1.3.", "film's_making": "The film is modelled by 8 cubic, periodic and stoichiometric cells of 171 atoms, with no surface and no hydrogen of their own. A learned potential cooled each from a melt, at 10 K/ps from 1,900 to 700 K, at no pressure. r²SCAN relaxed the cells to zero pressure, though a cube keeps a shear stress of about 1 GPa, and aged them: it put a vacancy (neutral, and +2) or a proton at each O, or a hydride beside each metal atom, relaxed, undid that and relaxed again, and kept any form that was over 0.04 eV lower with no O–O or metal–metal bond. A wider search can still find lower ones. A sputtered or ALD film isn't made so, and its structure may differ.", "known_errors": "An initial-state shift can have the wrong sign beside a defect: in our first 450 or so defects, r²SCAN's hole added 0.4 to 1.0 eV at a hydroxyl, and took 0.3 to 1.0 eV from a metal with trapped electrons, 0.2 ± 0.1 from a hydride's metal and 0.1 ± 0.2 from an O beside a vacancy. Beside a charged defect that was alone, with no free carriers, the shifts would be roughly 0.2 eV higher for each positive charge and lower for each negative one, which can be 100% of them, and that isn't added. The few drawn atoms leave the zero of the shifts with a hole unsure by about 0.04 eV, or 8% of a shift of 0.5 eV. In five defects' cells, a cutoff of 600 eV or four k-points moved r²SCAN's shifts by at most 0.01 eV, or 2% of their mean size. Between gases, such shifts were within about 5% of those of PySCF with all electrons, though each metal had only two or three gases. No larger cell was tried, and no second code has repeated a film.", "lab_check": "Against hydroxyls' measured O 1s shifts in eight crystalline hydroxides and oxyhydroxides, r²SCAN's were 14% (0.16 eV) off on average, mostly too small, which passes our bar of 25%. LAK's and HSE06's were 12% off. In amorphous InGaZnO₄, ZnGa₂O₄ and ZnAl₂O₄, seven separations of O 1s from a metal's line, less the same in that metal's own oxide, were 92% (0.23 eV) off in r²SCAN, which misses that bar, though the sources themselves scatter by 0.1 to 0.3 eV. The shifts of metal–metal bonds in GaSe and InSe had the right sign and were 33% too small, but are too few for a test. No shift at a vacancy or a hydride was checked.", "series": "XPS shifts: single H atoms in oxygen vacancies in amorphous In–Ga–Zn oxide (In:Ga:Zn = 1:2:1)", "cell": {"name": "cell 7, site 89", "atoms_with_no_defect": "In18 Ga36 Zn18 O99", "side_Å": 12.81, "film's_density_g/cm³": 5.66}, "charge": "−1", "hydrogen_is": "H on metal", "metals_about_the_vacant_site_in_the_perfect_film": "In2Ga", "atoms_within_4_Å_of_the_defect_or_described_below,_by_their_numbers_in_this_cell,_xyz_in_Å": "the vacant site: 0.94 -1.05 0.58; H 170: 0.00 0.00 0.00; Zn 54: 0.95 -2.32 1.54; Ga 28: 2.55 -0.56 1.00; In 12: -0.91 0.48 1.42; In 6: -0.81 1.03 -1.88; In 16: 0.86 -2.31 -1.36; O 89: 0.71 -0.39 -2.42; O 169: -2.12 1.44 -0.24; O 91: -0.97 -2.65 1.57; O 164: 1.36 -3.79 0.24; O 74: -1.34 -2.31 -1.11; O 146: 3.01 0.78 -0.29; O 159: 2.29 0.94 2.28; O 119: -0.13 2.65 1.51; O 109: 3.02 -2.05 -1.51; O 111: 0.44 2.68 -1.55; O 130: 4.26 -1.35 1.37; O 95: 2.06 -3.42 2.81; O 167: -0.41 0.57 3.41; O 108: -2.93 -0.19 1.86; Ga 46: 0.73 3.46 0.06; O 145: -2.20 -0.26 -2.83; Ga 41: -3.60 0.53 0.28; Ga 29: -1.95 -3.45 0.24; Ga 42: -2.87 -1.76 -2.02; Zn 64: 4.56 -2.30 -0.30; Zn 69: 3.33 2.11 1.12", "about_this_form": ["Its H is bonded as at charge +1, and metals nearby trap the two further electrons. Except in Ga-rich films with no In, such forms nearly always lie over their site's form at +1 in HSE06, even with the Fermi level at the conduction edge."], "atoms": [{"line": "O 1s of atom 91", "is": "the most changed O within 4 Å", "neighbours_(and_how_many_O_each_metal_has)": "Ga at 1.84 Å (4 O), Zn at 1.88 Å (4 O), Zn at 1.94 Å (3 O)", "from_the_defect_Å": 2.67, "in_the_perfect_film": "Ga at 1.89 Å (4 O), Zn at 1.90 Å (4 O), Zn at 1.97 Å (4 O), In at 2.30 Å (5 O)", "moved_from_there_Å": 0.29, "initial-state_shift_in_r²SCAN_eV": -0.38, "of_which_the_change_from_the_perfect_film_eV": -0.81, "shift_with_the_hole_eV": {"r²SCAN": -0.47, "LAK": -0.5, "HSE06": -0.52}}, {"line": "In 3d of atom 12", "is": "the nearest metal to an H on metal", "neighbours": "O at 2.05, 2.17, 2.26 and 2.31 Å; H at 1.75 Å; nearest metal Ga at 2.92 Å", "from_the_defect_Å": 1.75, "in_the_perfect_film": "O at 2.06, 2.11, 2.16, 2.18 and 2.30 Å; nearest metal Ga at 2.95 Å", "moved_from_there_Å": 0.85, "initial-state_shift_in_r²SCAN_eV": 0.14, "of_which_the_change_from_the_perfect_film_eV": 0.07, "shift_with_the_hole_eV": {"r²SCAN": -0.03, "LAK": -0.06, "HSE06": -0.06}}, {"line": "Ga 2p of atom 28", "is": "a metal with a share of the trapped electrons", "neighbours": "O at 1.92, 1.92 and 1.99 Å; nearest metal Zn at 2.44 Å", "from_the_defect_Å": 1.73, "in_the_perfect_film": "O at 1.82, 1.85, 1.86 and 1.93 Å; nearest metal Zn at 2.68 Å", "moved_from_there_Å": 0.22, "s_electrons_gained_in_r²SCAN": 0.14, "initial-state_shift_in_r²SCAN_eV": -0.22, "of_which_the_change_from_the_perfect_film_eV": -0.12, "shift_with_the_hole_eV": {"r²SCAN": -0.68, "LAK": -0.72, "HSE06": -0.75}}, {"line": "Zn 2p of atom 54", "is": "a metal with a share of the trapped electrons", "neighbours": "O at 1.94, 2.01 and 2.02 Å; nearest metal Ga at 2.44 Å", "from_the_defect_Å": 1.58, "in_the_perfect_film": "O at 1.89, 1.90, 1.99 and 2.09 Å; nearest metal Zn at 2.66 Å", "moved_from_there_Å": 1.31, "s_electrons_gained_in_r²SCAN": 0.07, "initial-state_shift_in_r²SCAN_eV": 0.35, "of_which_the_change_from_the_perfect_film_eV": 0.41, "shift_with_the_hole_eV": {"r²SCAN": -0.31, "LAK": -0.38, "HSE06": -0.37}}], "other_atoms_within_4_Å": {"columns": "the atom (and its neighbours), its distance from the defect in Å, its initial-state shift in r²SCAN, and the change in that from the perfect film, in eV", "rows": ["In 6 (5 O and 1 H, was 5 O) 2.29 0.02 0.18", "In 16 (5 O, was 6 O) 2.31 0.30 0.43", "O 89 (In2Ga) 2.56 -0.12 0.18", "O 169 (In2Ga) 2.57 -0.52 -0.37", "O 164 (In2GaZn) 2.79 -0.49 -0.04", "O 74 (InGa2) 2.89 -0.22 -0.01", "O 146 (Ga2Zn) 2.91 -0.40 -0.09", "O 159 (InGaZn2) 2.95 0.02 -0.17", "O 119 (In2GaZn, was InGaZn) 3.05 0.28 0.43", "O 109 (InGaZn) 3.12 -0.30 0.03", "O 111 (In2Ga) 3.12 -0.16 0.03", "O 130 (InGaZn) 3.43 -0.47 -0.32", "O 95 (Ga2Zn) 3.44 0.13 -0.09", "O 167 (In2Zn) 3.48 -0.57 0.02", "O 108 (InGa2) 3.48 -0.13 0.12", "Ga 46 (4 O) 3.53 0.13 0.14", "O 145 (In2Ga) 3.60 -0.24 -0.01", "Ga 41 (4 O) 3.65 -0.47 -0.16", "Ga 29 (4 O) 3.77 -0.16 -0.21", "Ga 42 (5 O) 3.93 0.08 0.06", "Zn 64 (4 O) 3.93 -0.18 -0.01", "Zn 69 (4 O) 4.00 -0.03 -0.26"]}, "initial-state_shifts_in_r²SCAN_of_the_cell's_98_O": {"mean_change_from_the_perfect_film_of_the_15_within_4_Å_eV": -0.07, "greatest_eV": {"here": 0.86, "at_the_same_sites_in_the_perfect_film": 0.83}, "number_over_+0.8_eV": {"here": 4, "at_the_same_sites_in_the_perfect_film": 3}}, "rough_addition_to_the_shifts_beside_the_defect_if_it_were_alone,_with_no_background_or_free_carriers,_as_a_point_charge_in_the_film's_calculated_static_permittivity_eV": -0.21, "mean_seconds_for_one_hole_on_16_vCPUs,_with_the_last_two_starting_from_r²SCAN's_orbitals": {"the start in PBEsol": 351, "r²SCAN": 602, "LAK": 617, "HSE06": 3195}, "run_times": ["r²SCAN ground state, with core levels and field gradients, in VASP, 2 runs (171 atoms): 659 to 662 s each on 16 vCPUs (AMD EPYC, Intel Xeon).", "single points with a core hole in r²SCAN, then LAK, then HSE06, in VASP, 4 runs (171 atoms): 2,740 to 7,312 s each on 16 vCPUs (AMD EPYC, Intel Xeon).", "LAK ground state, with core levels and field gradients, in VASP (171 atoms): 698 s on 16 vCPUs (Intel Xeon).", "HSE06 ground state, with core levels and field gradients, in VASP (171 atoms): 3,225 s on 16 vCPUs (Intel Xeon)."]}